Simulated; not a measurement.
{"formula": "VNi2PdPt", "space_group": "P2_1/m", "property": "Bader charges", "method": {"name": "r²SCAN, with Bader's analysis of the density", "program": "our DFT code", "known_error": "In our tests on over 100 crystals, our DFT code's and VASP's mean charges of an element differed by 0.01 e in the median, and by about 0.3 e at most, in perchlorates, where our DFT code's match a calculation with all the electrons."}, "notes": ["Sites are numbered by element in the order of the structure's list, and are given only where an element's atoms differ by 0.05 e or more.", "A Bader charge is not an oxidation state: in a salt it's usually smaller, and in an alloy it also counts how the atoms share the space.", "Our own script averages the atoms' charges, and gives any maximum of the density on a bond between two like atoms of a non-metal or metalloid to those atoms.", "Electrons between the atoms, as in an electride, count as an atom's unless the density has a maximum there.", "The values leave out spin–orbit coupling."], "structure": {"cell": {"a": 5.885, "b": 3.68, "c": 5.933, "beta": 91.26}, "sites": [["V", "2e", 0.0625, 0.25, 0.3233], ["Ni", "2e", 0.6614, 0.25, 0.5596], ["Ni", "2e", 0.8623, 0.25, 0.9468], ["Pd", "2e", 0.4427, 0.25, 0.157], ["Pt", "2e", 0.2321, 0.25, 0.7255]], "relaxed_in": "r²SCAN", "starting_structure": "a calculated one from the Alexandria database"}, "values": {"mean_charges_e": {"V": 1.27, "Ni": -0.04, "Pd": -0.28, "Pt": -0.91}, "charges_of_unlike_sites_e": {"Ni1": 0.0, "Ni2": -0.09}, "mean_basin_volumes_Å3": {"V": 9.0, "Ni": 11.2, "Pd": 14.8, "Pt": 18.0}}, "ground_state": {"method": "r²SCAN", "program": "our DFT code", "energy_above_hull_meV_per_atom": 79, "magnetic_order": "none"}, "run_times": {"this_property": ["Our DFT code, r²SCAN single point with Bader charges (10 atoms, 648 k-points): 22 s on 16 vCPUs (Intel Xeon)."]}}